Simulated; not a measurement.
{"formula": "C4H4BaO6", "space_group": "P2_1/c", "property": "effective masses", "method": {"name": "r²SCAN+rVV10 without spin–orbit coupling or phonons, as the bare bands' conductivity masses, averaged over each edge's carriers at 300 K", "program": "The DFT code and BoltzTraP2 26.3.1"}, "notes": ["A carrier's mass is the harmonic mean over directions.", "The distance to the next band is the least at one k-point, among the states within 0.1 eV of the edge.", "Coordinates of k are in the reciprocal axes of the conventional cell.", "The remaining notes are on the crystal's structure and ground state.", "The gap in r²SCAN+rVV10 is typically 20 to 30% too narrow, by our tests."], "caution": "Some of these results are doubtful; see the notes after them.", "structure": {"cell": {"a": 8.138, "b": 10.184, "c": 7.183, "beta": 91.93}, "sites": [["Ba", "4e", 0.2401, 0.1159, 0.4104], ["H", "4e", 0.1109, 0.6353, 0.4238], ["H", "4e", 0.1678, 0.6528, 0.0657], ["H", "4e", 0.3991, 0.5862, 0.4774], ["H", "4e", 0.461, 0.0589, 0.7498], ["C", "4e", 0.1557, 0.0702, 0.8778], ["C", "4e", 0.1738, 0.5744, 0.3226], ["C", "4e", 0.3565, 0.6076, 0.3339], ["C", "4e", 0.3905, 0.7462, 0.8071], ["O", "4e", 0.103, 0.5929, 0.141], ["O", "4e", 0.1076, 0.151, 0.7557], ["O", "4e", 0.1991, 0.1001, 0.0422], ["O", "4e", 0.2893, 0.6654, 0.8659], ["O", "4e", 0.4457, 0.5335, 0.2045], ["O", "4e", 0.4756, 0.2158, 0.768]], "relaxed_in": "r²SCAN+rVV10", "starting_structure": "a measured one from the Crystallography Open Database"}, "values": {"electron_mass_mₑ": 6.2, "electron_masses_by_direction_mₑ": {"at 10° from c": 3.6, "along b": 6.9, "at 10° from the normal to the bc plane": 17}, "electron_density_of_states_mass_mₑ": 6.1, "effective_density_of_conduction_states_at_300_K_per_cm3": 3.8e+20, "conduction_bottom_at": "zone-boundary point k = (0.5, 0, 0)", "distance_to_the_next_conduction_band_eV": 0.0, "hole_mass_mₑ": 3.7, "hole_masses_by_direction_mₑ": {"along b": 1.8, "normal to the ab plane": 5.6, "along a": 16}, "hole_density_of_states_mass_mₑ": 6.9, "effective_density_of_valence_states_at_300_K_per_cm3": 4.5e+20, "valence_top_at": "near k = (0, 0.25, 0)", "distance_to_the_next_valence_band_eV": 0.0}, "ground_state": {"method": "r²SCAN+rVV10", "program": "dft", "energy_above_hull_meV_per_atom": 128, "magnetic_order": "none"}, "notes_on_the_results": {"on_the_method": {"known_error": "We have no test on bands as narrow as its electrons' and holes', whose masses depend strongly on the functional, and whose real carriers often hop as small polarons."}}, "run_times": {"this_property": ["r²SCAN+rVV10 single point with band energies, 7 runs (60 atoms, 16 k-points): from 9 s (bands at 1 k-point) to 77 s (bands at 320 k-points) on 16 vCPUs (AMD EPYC), summing to 4.9 min.", "BoltzTraP2, band interpolation and Boltzmann transport (60 atoms, 14 bands, 602 irreducible k-points): 19 s on 4 vCPUs (AMD EPYC).", "Together these used 80 vCPU-minutes."]}}